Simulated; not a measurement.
{"series": "Decomposition of Al(CH3)Cl(L) in the gas", "what_changes": "the ligand L", "about": "These values are gathered from the members' own records, and the series may have further members that aren't given here. A pair of members is compared in the methods that have both. The methods disagree on it if two put it in opposite orders, each by more than any stated margin, and it's otherwise too close to tell if one is within that margin. Signs are counted likewise. A percentage is null where the mean size is within the margin. Agreement between methods doesn't show that they're right.", "quantities": [{"quantity": "log10 of the forward rate per second of the first step of decomposition, or of a ceiling on it, at 300 °C", "methods_and_checks": ["Single points in Gaussian bases in the DFT code, on PBE0-D3(BJ) structures, for the single steps that a search with the learned potential OrbMol-v2 found likeliest. Saddles have transition-state theory's rates, and bonds that break without one a ceiling, from rejoining at every collision. The rates are for 10 Pa of the vapour in 100 Pa of N2, and are forward ones alone, so less is lost where the products rejoin. Surfaces, chains and routes of several steps aren't counted, and can be far faster. Against 5 measured rates of silanes' and aluminium alkyls' eliminations at high pressure, the rates were off by a mean factor of 18.1 in ωB97M-V, 19.8 in PBE0-D3(BJ) and 86.0 in r²SCAN-D4. As free-energy barriers, in ωB97M-V, 8 differences between them of over 0.2 eV (0.68 on average) were 29% off, and 100% had the right sign. So ωB97M-V missed our pass mark (tenfold, with differences under 50% off and 85% right in sign). No transition metal's rate was checked, nor the slowing at low pressure."], "members": [{"member": "Al(CH3)BrCl", "note": "In ωB97M-V at 300 °C the fastest is Al(CH3)BrCl → AlBrCl + CH3, which has only a ceiling. It's for single molecules, with no oligomer counted. Its own record has doubts.", "ωB97M-V": -14.7, "PBE0-D3(BJ)": -12.9, "r²SCAN-D4": -11.8, "ωB97M(2)": -14.4, "CCSD(T)": -13.9}, {"member": "Al(CH3)ClF", "note": "In ωB97M-V at 300 °C the fastest is Al(CH3)ClF → AlClF + CH3, which has only a ceiling. It's for single molecules, with no oligomer counted. Its own record has doubts.", "ωB97M-V": -15.5, "PBE0-D3(BJ)": -13.6, "r²SCAN-D4": -12.5, "ωB97M(2)": -14.8, "CCSD(T)": -14.5}, {"member": "Al(CH3)ClI", "note": "In ωB97M-V at 300 °C the fastest is Al(CH3)ClI → AlClI + CH3, which has only a ceiling. It's for single molecules, with no oligomer counted. Its own record has doubts.", "ωB97M-V": -14.4, "PBE0-D3(BJ)": -12.6, "r²SCAN-D4": -11.5, "ωB97M(2)": -14.1, "CCSD(T)": -13.7}, {"member": "AlH(CH3)Cl", "note": "In ωB97M-V at 300 °C the fastest is AlH(CH3)Cl → Al(CH3) + HCl, which has the rate of its saddle. It's for single molecules, with no oligomer counted. Its own record has doubts.", "ωB97M-V": -14.1, "PBE0-D3(BJ)": -12.3, "r²SCAN-D4": -12.1, "ωB97M(2)": -14.4, "CCSD(T)": -13.9}], "agreement": {"margin": 0.5, "all methods": {"on_each_member's_sign": {"agree": 4, "disagree": 0}, "on_each_pair's_order": {"agree": 1, "disagree": 0, "too_close_to_tell": 5}}, "PBE0-D3(BJ) against ωB97M-V": {"on_each_member's_sign": {"agree": 4, "disagree": 0}, "on_each_pair's_order": {"agree": 4, "disagree": 0, "too_close_to_tell": 2}, "mean_difference": 1.82, "mean_absolute_difference_as_percent_of_the_mean_size": 12.4, "mean_absolute_difference_in_changes_between_members_as_percent_of_their_mean_size": 6.7}, "r²SCAN-D4 against ωB97M-V": {"on_each_member's_sign": {"agree": 4, "disagree": 0}, "on_each_pair's_order": {"agree": 2, "disagree": 0, "too_close_to_tell": 4}, "mean_difference": 2.7, "mean_absolute_difference_as_percent_of_the_mean_size": 18.4, "mean_absolute_difference_in_changes_between_members_as_percent_of_their_mean_size": 66.7}, "ωB97M(2) against ωB97M-V": {"on_each_member's_sign": {"agree": 4, "disagree": 0}, "on_each_pair's_order": {"agree": 1, "disagree": 0, "too_close_to_tell": 5}, "mean_difference": 0.25, "mean_absolute_difference_as_percent_of_the_mean_size": 2.7, "mean_absolute_difference_in_changes_between_members_as_percent_of_their_mean_size": 66.7}, "CCSD(T) against ωB97M-V": {"on_each_member's_sign": {"agree": 4, "disagree": 0}, "on_each_pair's_order": {"agree": 3, "disagree": 0, "too_close_to_tell": 3}, "mean_difference": 0.675, "mean_absolute_difference_as_percent_of_the_mean_size": 4.6, "mean_absolute_difference_in_changes_between_members_as_percent_of_their_mean_size": 55.6}}}]}